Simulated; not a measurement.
{"formula": "Ca3Mg2Pt3", "space_group": "P6_3/mcm", "property": "Bader charges", "method": {"name": "r²SCAN, with Bader's analysis of the density", "program": "our DFT code", "known_error": "In our tests on over 100 crystals, our DFT code's and VASP's mean charges of an element differed by 0.01 e in the median, and by about 0.3 e at most, in perchlorates, where our DFT code's match a calculation with all the electrons."}, "notes": ["A Bader charge is not an oxidation state: in a salt it's usually smaller, and in an alloy it also counts how the atoms share the space.", "Our own script averages the atoms' charges, and gives any maximum of the density on a bond between two like atoms of a non-metal or metalloid to those atoms.", "Electrons between the atoms, as in an electride, count as an atom's unless the density has a maximum there.", "The values leave out spin–orbit coupling."], "values": {"mean_charges_e": {"Ca": 1.3, "Mg": 1.52, "Pt": -2.31}, "mean_basin_volumes_Å3": {"Ca": 14.7, "Mg": 6.7, "Pt": 38.8}}, "structure": {"cell": {"a": 8.309, "c": 5.817}, "sites": [["Ca", "6g", 0.2682, 0, 0.25], ["Mg", "4d", "1/3", "2/3", 0], ["Pt", "6g", 0.6021, 0, 0.25]], "relaxed_in": "r²SCAN", "starting_structure": "a calculated one from the Alexandria database"}, "ground_state": {"method": "r²SCAN", "program": "our DFT code", "energy_above_hull_meV_per_atom": 86, "magnetic_order": "none"}, "run_times": {"this_property": ["Our DFT code, r²SCAN single point with Bader charges (16 atoms, 324 k-points): 52 s on 4 vCPUs (Intel Xeon)."]}}